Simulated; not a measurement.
{"formula": "MoPt8", "space_group": "I4/mmm", "property": "relaxed structure and formation energy", "method": {"name": "r²SCAN", "program": "our DFT code", "known_error": "On alloys and other crystals with few anions or none in our tests, it missed measured formation enthalpies by 0.05 eV per atom and volumes by 1.5% on average. Its competing phases and elements may have used any of our builds. Put on one zero, their energies agreed within 0.13 meV per atom in nine of ten, but about one magnetic run in fifty ended in another state."}, "notes": ["A learned potential took the relaxation's first steps, and DFT finished it. No distortion of lower symmetry was looked for, except any that an order of spins or orbitals brings, so the crystal may be unstable against one.", "The values with spin–orbit coupling rest on a further run, with no atom moved. All the others leave it out. In our tests on six compounds, our DFT code and VASP differed by 0.01 eV per atom on average in the coupling's effect on the formation energy.", "The hull is built from a list of measured and predicted phases of these elements, in the same method. Most of those were relaxed by a learned potential and then loosely by DFT, which in a few left the potential's cell as it was.", "In our tests the cohesive energies of 22 transition metals missed by 0.4 eV per atom on average, and a compound carries its elements' errors in proportion.", "The states at the Fermi level are averaged over about 0.1 eV.", "A label such as Pt1 counts that element's sites, in the structure's order.", "The formation energy is relative to bcc Mo and fcc Pt.", "Our list of phases has no other structure of this formula, so none was compared."], "values": {"formation_energy_eV_per_atom": -0.194, "energy_above_hull_meV_per_atom": 0, "cohesive_energy_eV_per_atom": 5.87, "band_gap_eV": 0.0, "states_at_fermi_level_per_eV_per_atom": 0.98, "unenhanced_sommerfeld_coefficient_mJ_per_K2_per_mol_of_atoms": 2.31, "density_g_per_cm3": 20.04, "volume_Å3_per_atom": 15.25, "magnetic_order": "none", "formation_energy_with_spin_orbit_eV_per_atom": -0.181, "band_gap_with_spin_orbit_eV": 0.0, "states_at_fermi_level_with_spin_orbit_per_eV_per_atom": 0.98, "dimensions_of_bonding": 3, "is_polar": false, "nearest_neighbours_Å": {"Pt–Pt": 2.7, "Mo–Pt": 2.73}, "neighbours": {"Mo": "12 Pt (8 at 2.73 and 4 at 2.76 Å) [cuboctahedron]", "Pt1": "10 Pt at 2.70 to 2.87 Å and 2 Mo at 2.73 Å [cuboctahedron]", "Pt2": "1 Mo at 2.76 Å and 11 Pt at 2.76 to 2.87 Å [cuboctahedron]"}, "shortest_distances_of_other_pairs_Å": {"Mo–Mo": 3.91}, "lowest_mixture_of_other_formulas": [{"formula": "MoPt15", "space_group": "P4/mmm", "share_of_atoms": 0.646, "formation_energy_eV_per_atom": -0.121, "structure_is_from": "our own calculations"}, {"formula": "MoPt4", "space_group": "I4/m", "share_of_atoms": 0.353, "formation_energy_eV_per_atom": -0.279, "structure_is_by_analogy": true}], "energy_above_that_mixture_meV_per_atom": -17}, "structure": {"cell": {"a": 8.38, "c": 3.909}, "sites": [["Mo", "2a", 0, 0, 0], ["Pt", "8h", 0.3388, 0.3388, 0], ["Pt", "8i", 0.3289, 0, 0]], "relaxed_in": "r²SCAN", "before_relaxation": {"source": "a calculated one, made by putting other elements into a structure from the Materials Project or the Crystallography Open Database and relaxing it with the learned potential PET-OMat", "space_group": "I4/mmm", "cell": {"a": 8.417, "c": 3.946}, "sites": [["Mo", "2a", 0, 0, 0], ["Pt", "8h", 0.3388, 0.3388, 0], ["Pt", "8i", 0.3285, 0, 0]]}}, "notes_on_the_results": {"notes": ["The relaxed crystal is itself among the listed phases, one from Alexandria.", "No lower state came from starting with parallel or opposed spins."]}, "run_times": {"relaxation_and_ground_state": ["The learned potential PET-MAD, first guess at the structure, which DFT may not use (9 atoms): 15 s on 4 vCPUs (AMD EPYC).", "Our DFT code, r²SCAN single point, 10 runs (9 atoms): from 11 s (320 k-points, light settings) to 21 s (320 k-points, spin-polarised, light settings) on 4 vCPUs (AMD EPYC), summing to 2.9 min.", "Our DFT code, r²SCAN single point, 8 runs (spin-polarised, light settings): from 9 s (18 atoms, 160 k-points) to 17 s (9 atoms, 320 k-points) on 16 vCPUs (AMD EPYC), summing to 99 s.", "Our DFT code, r²SCAN relaxation (9 atoms, 320 k-points, 5 steps): 24 s on 4 vCPUs (AMD EPYC).", "Our DFT code, r²SCAN relaxation (9 atoms, 648 k-points, 4 steps): 10 s on 16 vCPUs (AMD EPYC).", "Our DFT code, r²SCAN single point with band energies (9 atoms, 320 k-points, bands at 159 k-points): 10 s on 16 vCPUs (AMD EPYC).", "Our DFT code, r²SCAN single point with density of states (9 atoms, 192 k-points, 1,536-point k-mesh for the density of states): 21 s on 4 vCPUs (AMD EPYC).", "Our DFT code, r²SCAN+SOC single point with density of states (9 atoms, 192 k-points, 1,536-point k-mesh for the density of states): 29 s on 16 vCPUs (AMD EPYC).", "Together these used 55 vCPU-minutes."]}}